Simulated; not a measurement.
{"formula": "CuAuGa", "space_group": "Ama2", "property": "orbital make-up of the electronic states", "method": {"name": "r²SCAN, with Löwdin's projections of the states", "program": "our DFT code", "known_error": "In our tests on 61 crystals, our DFT code and VASP agreed within 0.05 eV on a centre and 1 point on a share nine times in ten, but another choice of orbitals often changes a share by 10 to 60% of itself, and typically moves a centre by 0.1 eV, or by 0.3 for an early metal's d and 0.7 for a metal's p."}, "notes": ["Our DFT code projects the states on free atoms' orbitals, made orthogonal by Löwdin's method, and our own script averages over energy, so counts and shares are approximate.", "A shell's centre is the mean energy of the middle 80% of its filled states, over all its element's atoms, and its marks are the means around their 10% and 90% points. Its count includes its share of the bonds, so a formally empty shell has one too.", "Energies are from the Fermi level, and states are counted down to −12 eV, or −17 for Ga 4s and Ga 4p. A shell may have gaps between its marks, so its centre is a mean and needn't be a level. Weight in a distant band can pull a mark far out, and the centre too.", "Densities of states are of both spins, and are converged to about 5%, except beside narrow peaks and in dips. Those at the Fermi level are averaged over about 0.1 eV, so beside a steep edge they take in its tail.", "The rest of the states lies in shells that aren't named, such as most elements' outer s, or in no orbital, as between the atoms. Most metals' empty p shells aren't projected on, so their neighbours' counts and shares take in part of that weight.", "These states are calculated without spin–orbit coupling, which would split Au 5d."], "structure": {"cell": {"a": 4.546, "b": 4.759, "c": 8.203}, "sites": [["Cu", "4b", 0.25, 0.1849, 0], ["Au", "4b", 0.25, 0.2034, 0.3286], ["Ga", "4b", 0.25, 0.1938, 0.6536]], "relaxed_in": "r²SCAN", "starting_structure": "a calculated one from the Alexandria database"}, "values": {"filled_shells": {"Cu 3d": {"electrons_per_atom": 9.8, "centre_eV": -2.98, "lower_mark_eV": -4.5, "upper_mark_eV": -2.2}, "Au 5d": {"electrons_per_atom": 9.6, "centre_eV": -5.33, "lower_mark_eV": -6.8, "upper_mark_eV": -3.0}, "Ga 4s": {"electrons_per_atom": 1.3, "centre_eV": -6.76, "lower_mark_eV": -10.2, "upper_mark_eV": -0.9}, "Ga 4p": {"electrons_per_atom": 2.5, "centre_eV": -4.36, "lower_mark_eV": -8.4, "upper_mark_eV": -0.8}}, "states_at_the_fermi_level_per_eV_per_atom": 0.27, "mean_states_per_eV_per_atom_in_ranges_from_the_fermi_level": {"−1.5 to 0 eV": 0.33, "−0.3 to 0 eV": 0.3, "0 to 0.3 eV": 0.26, "0 to 1.5 eV": 0.21}, "shares_at_the_fermi_level_percent": {"Ga 4p": 37, "Ga 4s": 16, "Cu 3d": 13, "Au 5d": 10, "the rest": 25}, "states_at_the_fermi_level_per_eV_per_atom_of_its_element": {"Cu 3d": 0.1, "Au 5d": 0.078, "Ga 4s": 0.13, "Ga 4p": 0.3}}, "ground_state": {"method": "r²SCAN", "program": "our DFT code", "energy_above_hull_meV_per_atom": 52, "magnetic_order": "none"}, "notes_on_the_results": {"notes": ["Within 1.5 eV of the Fermi level the density of states, per eV and atom and averaged over about 0.1 eV, is highest (0.38) at the lower end of that range. Within 1.5 eV of the Fermi level it is lowest (0.16) at +1.20 eV."]}, "run_times": {"this_property": ["Our DFT code, r²SCAN single point with density of states (6 atoms, 648 k-points, 3,840-point k-mesh for the density of states): 59 s on 16 vCPUs (Intel Xeon)."]}}